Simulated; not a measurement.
{"series": "Atoms on a site of Pt, beside O on a site of Se, in monolayer PtSe₂", "what_changes": "what is put in", "about": "These values are gathered from the members' own records, and the series may have further members that aren't given here. A pair of members is compared in the methods that have both. The methods disagree on it if two put it in opposite orders, each by more than any stated margin, and it's otherwise too close to tell if one is within that margin. Signs are counted likewise. A percentage is null where the mean size is within the margin. Agreement between methods doesn't show that they're right.", "quantities": [{"quantity": "the neutral defect's formation energy, with every element from its own phase, in eV", "methods_and_checks": ["Plane-wave DFT, of single defects or pairs in free-standing monolayers, in cells of 72 to 252 sites at Γ, with no spin–orbit coupling. Each charge's lowest shape and spin was searched for, and charged cells are corrected to a lone defect. HSE06, r²SCAN+rVV10 and rev-vdW-DF2 are relaxed on their own lattices. The screened hybrid, whose exact exchange follows the sheet's screening, is a single point on HSE06's structure. X_Y is X on a site of Y, v a vacancy, ad an adatom and i an interstitial. The levels missed their lab check, by about 15% of the gap against 12 that were measured on substrates, and ordered those no better than chance. HSE06's type of doping was right in 24 of 26 cases. No formation energy was checked against a measurement."], "members": [{"member": "v_Pt–O_Se", "note": "Its reservoir is a metal that HSE06 suits poorly. At the charge 0, r²SCAN+rVV10 has another shape or spin than HSE06, and rev-vdW-DF2 starts from that. At the charge 0 the same atoms were 0.2 eV lower as another defect, in HSE06, which isn't counted.", "HSE06": 4.3, "r²SCAN+rVV10": 3.64, "rev-vdW-DF2": 3.12}, {"member": "Co_Pt–O_Se", "note": "Its reservoir is a metal that HSE06 suits poorly.", "HSE06": 1.52, "r²SCAN+rVV10": 0.94, "rev-vdW-DF2": 0.75}, {"member": "Ni_Pt–O_Se", "note": "Its reservoir is a metal that HSE06 suits poorly.", "HSE06": 1.68, "r²SCAN+rVV10": 0.86, "rev-vdW-DF2": 0.7}, {"member": "Cu_Pt–O_Se", "note": "Its reservoir is a metal that HSE06 suits poorly.", "HSE06": 3.0, "r²SCAN+rVV10": 2.01, "rev-vdW-DF2": 1.76}, {"member": "Nb_Pt–O_Se", "note": "Its reservoir is a metal that HSE06 suits poorly. The defect overlaps its images, so this value depends on the cell's size. In r²SCAN+rVV10 it moves by +0.14 eV from Γ to the zone's boundary. In HSE06 at the charge -1 the O is bonded only to the Nb, so the pair's name fits poorly there.", "HSE06": -1.47, "r²SCAN+rVV10": -2.0, "rev-vdW-DF2": -1.85}, {"member": "Ru_Pt–O_Se", "note": "Its reservoir is a metal that HSE06 suits poorly.", "HSE06": 1.27, "r²SCAN+rVV10": 0.94, "rev-vdW-DF2": 1.05}, {"member": "Rh_Pt–O_Se", "note": "Its reservoir is a metal that HSE06 suits poorly.", "HSE06": 1.07, "r²SCAN+rVV10": 0.69, "rev-vdW-DF2": 0.6}, {"member": "Pd_Pt–O_Se", "note": "Its reservoir is a metal that HSE06 suits poorly.", "HSE06": 1.42, "r²SCAN+rVV10": 0.78, "rev-vdW-DF2": 0.57}, {"member": "Ag_Pt–O_Se", "note": "Its reservoir is a metal that HSE06 suits poorly.", "HSE06": 3.47, "r²SCAN+rVV10": 2.45, "rev-vdW-DF2": 2.12}, {"member": "Hf_Pt–O_Se", "note": "Its reservoir is a metal that HSE06 suits poorly.", "HSE06": -3.37, "r²SCAN+rVV10": -3.96, "rev-vdW-DF2": -3.68}, {"member": "Re_Pt–O_Se", "note": "Its reservoir is a metal that HSE06 suits poorly. The defect overlaps its images, so this value depends on the cell's size. In r²SCAN+rVV10 it moves by +0.14 eV from Γ to the zone's boundary. In HSE06 at the charges +1, 0 and -1 the O is bonded only to the Re, so the pair's name fits poorly there.", "HSE06": 1.21, "r²SCAN+rVV10": 0.87, "rev-vdW-DF2": 0.64}, {"member": "Os_Pt–O_Se", "note": "Its reservoir is a metal that HSE06 suits poorly.", "HSE06": 1.93, "r²SCAN+rVV10": 1.54, "rev-vdW-DF2": 1.57}, {"member": "Ir_Pt–O_Se", "note": "Its reservoir is a metal that HSE06 suits poorly.", "HSE06": 1.33, "r²SCAN+rVV10": 0.93, "rev-vdW-DF2": 0.83}, {"member": "Au_Pt–O_Se", "note": "Its reservoir is a metal that HSE06 suits poorly.", "HSE06": 2.89, "r²SCAN+rVV10": 2.04, "rev-vdW-DF2": 1.72}], "agreement": {"margin": 0.1, "all methods": {"on_each_member's_sign": {"agree": 14, "disagree": 0}, "on_each_pair's_order": {"agree": 72, "disagree": 4, "too_close_to_tell": 15}}, "r²SCAN+rVV10 against HSE06": {"on_each_member's_sign": {"agree": 14, "disagree": 0}, "on_each_pair's_order": {"agree": 74, "disagree": 1, "too_close_to_tell": 16}, "mean_difference": -0.609, "mean_absolute_difference_as_percent_of_the_mean_size": 28.5, "mean_absolute_difference_in_changes_between_members_as_percent_of_their_mean_size": 13.3}, "rev-vdW-DF2 against HSE06": {"on_each_member's_sign": {"agree": 14, "disagree": 0}, "on_each_pair's_order": {"agree": 75, "disagree": 4, "too_close_to_tell": 12}, "mean_difference": -0.739, "mean_absolute_difference_as_percent_of_the_mean_size": 34.6, "mean_absolute_difference_in_changes_between_members_as_percent_of_their_mean_size": 22.2}}}, {"quantity": "the (+1/0) level, in eV above the middle of each method's own gap", "methods_and_checks": ["Plane-wave DFT, of single defects or pairs in free-standing monolayers, in cells of 72 to 252 sites at Γ, with no spin–orbit coupling. Each charge's lowest shape and spin was searched for, and charged cells are corrected to a lone defect. HSE06, r²SCAN+rVV10 and rev-vdW-DF2 are relaxed on their own lattices. The screened hybrid, whose exact exchange follows the sheet's screening, is a single point on HSE06's structure. X_Y is X on a site of Y, v a vacancy, ad an adatom and i an interstitial. The levels missed their lab check, by about 15% of the gap against 12 that were measured on substrates, and ordered those no better than chance. HSE06's type of doping was right in 24 of 26 cases. No formation energy was checked against a measurement."], "members": [{"member": "v_Pt–O_Se", "note": "HSE06's gap is 1.98 eV. At the charge +1, r²SCAN+rVV10 has another shape or spin than HSE06, and rev-vdW-DF2 starts from that. At the charge 0, r²SCAN+rVV10 has another shape or spin than HSE06, and rev-vdW-DF2 starts from that. At the charge 0 the same atoms were 0.2 eV lower as another defect, in HSE06, which isn't counted.", "HSE06": -0.7, "screened hybrid": -0.63, "r²SCAN+rVV10": -0.67, "rev-vdW-DF2": -0.59}, {"member": "Co_Pt–O_Se", "note": "HSE06's gap is 1.98 eV.", "HSE06": -1.2, "screened hybrid": -1.09, "r²SCAN+rVV10": -1.02, "rev-vdW-DF2": -0.85}, {"member": "Ni_Pt–O_Se", "note": "HSE06's gap is 1.98 eV.", "HSE06": -1.11, "screened hybrid": -1.09, "r²SCAN+rVV10": -1.12}, {"member": "Cu_Pt–O_Se", "note": "HSE06's gap is 1.98 eV.", "HSE06": -0.93, "screened hybrid": -0.89, "r²SCAN+rVV10": -0.98, "rev-vdW-DF2": -0.9}, {"member": "Nb_Pt–O_Se", "note": "HSE06's gap is 1.98 eV. In HSE06 at the charge -1 the O is bonded only to the Nb, so the pair's name fits poorly there.", "HSE06": -0.32, "screened hybrid": -0.22, "r²SCAN+rVV10": -0.22, "rev-vdW-DF2": -0.18}, {"member": "Ru_Pt–O_Se", "note": "HSE06's gap is 1.98 eV. At the charge +1, r²SCAN+rVV10 has another shape or spin than HSE06, and rev-vdW-DF2 starts from that.", "HSE06": -1.12, "screened hybrid": -1.02, "r²SCAN+rVV10": -0.92, "rev-vdW-DF2": -0.8}, {"member": "Rh_Pt–O_Se", "note": "HSE06's gap is 1.98 eV.", "HSE06": -1.19, "screened hybrid": -1.08, "r²SCAN+rVV10": -1.02, "rev-vdW-DF2": -0.9}, {"member": "Pd_Pt–O_Se", "note": "No such level was found in or near the gap."}, {"member": "Ag_Pt–O_Se", "note": "HSE06's gap is 1.98 eV.", "HSE06": -0.93, "screened hybrid": -0.89, "r²SCAN+rVV10": -0.95, "rev-vdW-DF2": -0.89}, {"member": "Hf_Pt–O_Se", "note": "HSE06's gap is 1.98 eV.", "HSE06": -1.08, "screened hybrid": -1.01, "r²SCAN+rVV10": -0.95, "rev-vdW-DF2": -0.81}, {"member": "Re_Pt–O_Se", "note": "HSE06's gap is 1.98 eV. In HSE06 at the charges +1, 0 and -1 the O is bonded only to the Re, so the pair's name fits poorly there.", "HSE06": -0.57, "screened hybrid": -0.53, "r²SCAN+rVV10": -0.54, "rev-vdW-DF2": -0.46}, {"member": "Os_Pt–O_Se", "note": "HSE06's gap is 1.98 eV. At the charge +1, r²SCAN+rVV10 has another shape or spin than HSE06, and rev-vdW-DF2 starts from that.", "HSE06": -0.93, "screened hybrid": -0.82, "r²SCAN+rVV10": -0.73, "rev-vdW-DF2": -0.67}, {"member": "Ir_Pt–O_Se", "note": "HSE06's gap is 1.98 eV.", "HSE06": -1.19, "screened hybrid": -1.05, "r²SCAN+rVV10": -0.99, "rev-vdW-DF2": -0.88}, {"member": "Au_Pt–O_Se", "note": "HSE06's gap is 1.98 eV.", "HSE06": -0.73, "screened hybrid": -0.64, "r²SCAN+rVV10": -0.62, "rev-vdW-DF2": -0.53}], "agreement": {"margin": 0.1, "all methods": {"on_each_member's_sign": {"agree": 13, "disagree": 0}, "on_each_pair's_order": {"agree": 46, "disagree": 0, "too_close_to_tell": 32}}, "screened hybrid against HSE06": {"on_each_member's_sign": {"agree": 13, "disagree": 0}, "on_each_pair's_order": {"agree": 58, "disagree": 0, "too_close_to_tell": 20}, "mean_difference": 0.08, "mean_absolute_difference_as_percent_of_the_mean_size": 8.7, "mean_absolute_difference_in_changes_between_members_as_percent_of_their_mean_size": 13.7}, "r²SCAN+rVV10 against HSE06": {"on_each_member's_sign": {"agree": 13, "disagree": 0}, "on_each_pair's_order": {"agree": 47, "disagree": 0, "too_close_to_tell": 31}, "mean_difference": 0.0977, "mean_absolute_difference_as_percent_of_the_mean_size": 11.9, "mean_absolute_difference_in_changes_between_members_as_percent_of_their_mean_size": 34.9}, "rev-vdW-DF2 against HSE06": {"on_each_member's_sign": {"agree": 12, "disagree": 0}, "on_each_pair's_order": {"agree": 40, "disagree": 0, "too_close_to_tell": 26}, "mean_difference": 0.202, "mean_absolute_difference_as_percent_of_the_mean_size": 22.3, "mean_absolute_difference_in_changes_between_members_as_percent_of_their_mean_size": 41.7}}}, {"quantity": "the (0/-1) level, in eV above the middle of each method's own gap", "methods_and_checks": ["Plane-wave DFT, of single defects or pairs in free-standing monolayers, in cells of 72 to 252 sites at Γ, with no spin–orbit coupling. Each charge's lowest shape and spin was searched for, and charged cells are corrected to a lone defect. HSE06, r²SCAN+rVV10 and rev-vdW-DF2 are relaxed on their own lattices. The screened hybrid, whose exact exchange follows the sheet's screening, is a single point on HSE06's structure. X_Y is X on a site of Y, v a vacancy, ad an adatom and i an interstitial. The levels missed their lab check, by about 15% of the gap against 12 that were measured on substrates, and ordered those no better than chance. HSE06's type of doping was right in 24 of 26 cases. No formation energy was checked against a measurement."], "members": [{"member": "v_Pt–O_Se", "note": "HSE06's gap is 1.98 eV. At the charge 0, r²SCAN+rVV10 has another shape or spin than HSE06, and rev-vdW-DF2 starts from that. At the charge -1, r²SCAN+rVV10 has another shape or spin than HSE06, and rev-vdW-DF2 starts from that. At the charge 0 the same atoms were 0.2 eV lower as another defect, in HSE06, which isn't counted.", "HSE06": 0.57, "screened hybrid": 0.62, "r²SCAN+rVV10": 0.58, "rev-vdW-DF2": 0.61}, {"member": "Co_Pt–O_Se", "note": "HSE06's gap is 1.98 eV. At the charge -1, r²SCAN+rVV10 has another shape or spin than HSE06, and rev-vdW-DF2 starts from that.", "HSE06": 0.11, "screened hybrid": 0.34, "r²SCAN+rVV10": 0.18, "rev-vdW-DF2": 0.21}, {"member": "Ni_Pt–O_Se", "note": "HSE06's gap is 1.98 eV.", "HSE06": 0.05, "screened hybrid": 0.26, "r²SCAN+rVV10": 0.44, "rev-vdW-DF2": 0.61}, {"member": "Cu_Pt–O_Se", "note": "HSE06's gap is 1.98 eV.", "HSE06": -0.05, "screened hybrid": 0.06, "r²SCAN+rVV10": 0.14, "rev-vdW-DF2": 0.18}, {"member": "Nb_Pt–O_Se", "note": "HSE06's gap is 1.98 eV. In HSE06 at the charge -1 the O is bonded only to the Nb, so the pair's name fits poorly there.", "HSE06": 0.43, "screened hybrid": 0.53, "r²SCAN+rVV10": 0.58, "rev-vdW-DF2": 0.5}, {"member": "Ru_Pt–O_Se", "note": "HSE06's gap is 1.98 eV.", "HSE06": 0.33, "screened hybrid": 0.46, "r²SCAN+rVV10": 0.44, "rev-vdW-DF2": 0.39}, {"member": "Rh_Pt–O_Se", "note": "HSE06's gap is 1.98 eV.", "HSE06": -0.22, "screened hybrid": -0.08, "r²SCAN+rVV10": -0.06, "rev-vdW-DF2": 0.01}, {"member": "Pd_Pt–O_Se", "note": "HSE06's gap is 1.98 eV.", "HSE06": 0.66, "screened hybrid": 0.75, "r²SCAN+rVV10": 0.76, "rev-vdW-DF2": 0.79}, {"member": "Ag_Pt–O_Se", "note": "HSE06's gap is 1.98 eV.", "HSE06": 0.0, "screened hybrid": 0.1, "r²SCAN+rVV10": 0.14, "rev-vdW-DF2": 0.19}, {"member": "Hf_Pt–O_Se", "note": "HSE06's gap is 1.98 eV.", "HSE06": 0.75, "screened hybrid": 0.8, "r²SCAN+rVV10": 0.82, "rev-vdW-DF2": 0.82}, {"member": "Re_Pt–O_Se", "note": "HSE06's gap is 1.98 eV. In HSE06 at the charges +1, 0 and -1 the O is bonded only to the Re, so the pair's name fits poorly there.", "HSE06": 0.22, "screened hybrid": 0.28, "r²SCAN+rVV10": 0.32, "rev-vdW-DF2": 0.42}, {"member": "Os_Pt–O_Se", "note": "HSE06's gap is 1.98 eV.", "HSE06": 0.59, "screened hybrid": 0.64, "r²SCAN+rVV10": 0.59, "rev-vdW-DF2": 0.5}, {"member": "Ir_Pt–O_Se", "note": "HSE06's gap is 1.98 eV.", "HSE06": -0.03, "screened hybrid": 0.07, "r²SCAN+rVV10": 0.08, "rev-vdW-DF2": 0.11}, {"member": "Au_Pt–O_Se", "note": "HSE06's gap is 1.98 eV.", "HSE06": 0.14, "screened hybrid": 0.27, "r²SCAN+rVV10": 0.3, "rev-vdW-DF2": 0.32}], "agreement": {"margin": 0.1, "all methods": {"on_each_member's_sign": {"agree": 9, "disagree": 0, "too_close_to_tell": 5}, "on_each_pair's_order": {"agree": 60, "disagree": 4, "too_close_to_tell": 27}}, "screened hybrid against HSE06": {"on_each_member's_sign": {"agree": 9, "disagree": 0, "too_close_to_tell": 5}, "on_each_pair's_order": {"agree": 73, "disagree": 0, "too_close_to_tell": 18}, "mean_difference": 0.111, "mean_absolute_difference_as_percent_of_the_mean_size": 37.3, "mean_absolute_difference_in_changes_between_members_as_percent_of_their_mean_size": 17.3}, "r²SCAN+rVV10 against HSE06": {"on_each_member's_sign": {"agree": 9, "disagree": 0, "too_close_to_tell": 5}, "on_each_pair's_order": {"agree": 69, "disagree": 1, "too_close_to_tell": 21}, "mean_difference": 0.126, "mean_absolute_difference_as_percent_of_the_mean_size": 42.4, "mean_absolute_difference_in_changes_between_members_as_percent_of_their_mean_size": 27.2}, "rev-vdW-DF2 against HSE06": {"on_each_member's_sign": {"agree": 9, "disagree": 0, "too_close_to_tell": 5}, "on_each_pair's_order": {"agree": 62, "disagree": 4, "too_close_to_tell": 25}, "mean_difference": 0.151, "mean_absolute_difference_as_percent_of_the_mean_size": 55.2, "mean_absolute_difference_in_changes_between_members_as_percent_of_their_mean_size": 42.4}}}]}